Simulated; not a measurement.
{"formula": "BaFeNiP2", "space_group": "I-4m2", "property": "magnetic moments under pressure", "method": {"name": "r²SCAN, from cells of slightly less and more volume with the shape and atoms relaxed, at 0 K", "program": "dft", "known_error": "In our tests of r²SCAN on three strongly magnetic metals, the net moment's fall with pressure was within 12% of the measured one in two of them, but three times too small in YFe₂, and in 29 crystals whose d ln m/d ln V was 1 or more, another meta-GGA found no magnetic order in half, and typically differed by a factor of two in the rest."}, "notes": ["The remaining notes are on the crystal's structure and ground state.", "r²SCAN can give a metal moments that are too large, or that the real one lacks, and can choose the wrong order."], "structure": {"cell": {"a": 3.889, "c": 12.329}, "sites": [["Ba", "2a", 0, 0, 0], ["Fe", "2c", 0, 0.5, 0.25], ["Ni", "2d", 0, 0.5, 0.75], ["P", "4e", 0, 0, 0.342]], "relaxed_in": "r²SCAN", "starting_structure": "a calculated one from the Open Quantum Materials Database"}, "values": {"log_moment_slope_with_log_volume": 1.05, "hydrostatic_bulk_modulus_GPa": 75.5}, "ground_state": {"method": "r²SCAN", "program": "dft", "energy_above_hull_meV_per_atom": 0, "magnetic_order": "antiferromagnetic"}, "notes_on_the_results": {"notes": ["With 2% less and more volume (steps of 0.02 in ln V), and the shape and atoms relaxed, in the same magnetic order, the pressure changes by +1.58 and −1.44 GPa, which is a bulk modulus of 75.5 GPa. Each 1% of volume changes a by 0.32% and c by 0.36%.", "The integral of the spin density's size, which is 0.57 μB per atom, changes by −2.16% when squeezed and by +2.03% when stretched, so d ln m/d ln V is 1.05."]}, "run_times": {"this_property": ["r²SCAN relaxation in a fixed cell, 6 runs (10 atoms, 480 k-points, spin-polarised): from 22 s (1 step) to 39 s (3 steps) on 16 vCPUs (AMD EPYC), summing to 3.2 min."]}}